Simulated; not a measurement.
{"formula": "Cs2GeTeS2", "space_group": "C2/m", "property": "effective masses", "method": {"name": "r²SCAN+rVV10 without spin–orbit coupling or phonons, as the bare bands' conductivity masses, averaged over each edge's carriers at 300 K", "program": "The DFT code and BoltzTraP2 26.3.1", "known_error": "In our tests against HSE06 with spin–orbit coupling, r²SCAN's mean masses were 8% off for the electrons of 12 semiconductors and 13% off for the holes of nine, which were mostly too light."}, "notes": ["A carrier's mass is the harmonic mean over directions.", "The distance to the next band is the least at one k-point, among the states within 0.1 eV of the edge.", "Spin–orbit coupling on its heavy atoms can change the masses markedly.", "Coordinates of k are in the reciprocal axes of the conventional cell.", "The remaining notes are on the crystal's structure and ground state.", "The gap in r²SCAN+rVV10 is typically 20 to 30% too narrow, by our tests."], "structure": {"cell": {"a": 14.049, "b": 7.428, "c": 10.291, "beta": 124.83}, "sites": [["Cs", "4i", 0.0694, 0, 0.3542], ["Cs", "4i", 0.267, 0, 0.1474], ["Ge", "4i", 0.3872, 0, 0.8229], ["Te", "4i", 0.4034, 0, 0.591], ["S", "4g", 0, 0.2736, 0], ["S", "4i", 0.2157, 0, 0.7732]], "relaxed_in": "r²SCAN+rVV10", "starting_structure": "a calculated one, made by putting other elements into a structure from the Materials Project or the Crystallography Open Database and relaxing it with the learned potential PET-OMat"}, "values": {"electron_mass_mₑ": 2.3, "electron_masses_by_direction_mₑ": {"along c": 1.4, "normal to the bc plane": 3.0, "along b": 3.5}, "electron_density_of_states_mass_mₑ": 2.1, "effective_density_of_conduction_states_at_300_K_per_cm3": 7.6e+19, "conduction_bottom_at": "zone-boundary point k = (1, 0, −0.5)", "distance_to_the_next_conduction_band_eV": 0.34, "hole_mass_mₑ": 1.1, "hole_masses_by_direction_mₑ": {"along b": 0.57, "at 6° from c": 1.4, "at 6° from the normal to the bc plane": 3.1}, "hole_density_of_states_mass_mₑ": 1.2, "effective_density_of_valence_states_at_300_K_per_cm3": 3.5e+19, "valence_top_at": "zone-boundary point k = (1, 0, 0)", "distance_to_the_next_valence_band_eV": 0.22}, "ground_state": {"method": "r²SCAN+rVV10", "program": "dft", "energy_above_hull_meV_per_atom": 10, "magnetic_order": "none"}, "run_times": {"this_property": ["r²SCAN+rVV10 single point with band energies, 5 runs (12 atoms, 3×3×3 k-mesh): from 17 s (bands at 37 k-points) to 46 s (bands at 320 k-points) on 16 vCPUs (Intel Xeon), summing to 2.5 min.", "r²SCAN+rVV10 single point with band energies (12 atoms, 3×3×3 k-mesh, bands at 10 k-points): 24 s on 4 vCPUs (Intel Xeon).", "BoltzTraP2, band interpolation and Boltzmann transport (12 atoms, 6 bands, 541 irreducible k-points): 14 s on 4 vCPUs (AMD EPYC).", "Together these used 42 vCPU-minutes."]}}